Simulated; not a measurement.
{"formula": "La3SbN2", "space_group": "Pmmn", "property": "lattice thermal conductivity", "of": {"temperature_K": 300}, "method": {"name": "the phonons' Boltzmann equation with three-phonon, four-phonon and isotope scattering, and wave-like tunnelling between branches, on forces from r²SCAN", "program": "The DFT code, phono3py 4.13 and FourPhonon 1.3, with our own scripts for the force constants", "known_error": "In our test of r²SCAN near 300 K on 44 crystals that are bonded in three dimensions, it lay typically 13% above single crystals' measured values and 50% above polycrystals', and one in ten was off by a factor of 2."}, "notes": ["The crystal is taken as perfectly ordered, and any mixing of its elements on one kind of site, as in a solid solution, would usually lower the conductivity, and greatly if their masses differ widely.", "The conductivity is a mean over directions, for the perfect lattice as it is at 0 K, whether or not that survives to this temperature.", "The force constants were fitted to the forces in 118 randomly displaced supercells, without the long-range forces of Born charges, for which the crystal's gap in r²SCAN is too narrow.", "The strongest bonds set the cubic forces' share, which says little of a loosely held atom.", "The carriers' medians are weighted by the heat that each mode carries, and that of the free path needn't be the product of the other two. These medians follow whichever modes still carry the heat, so more scattering can raise them.", "Branches are counted from the lowest at each wavevector.", "The phonons' mesh has 715 wavevectors, and a listed mode's share of the heat is that of all its equivalent wavevectors together. The modes nearest Γ also stand for the longer waves that the mesh misses, so their shares, and those of the lowest frequencies, depend on the mesh.", "Tunnelling between branches is in the conductivity, and is left out of the shares of the heat and of the medians.", "An element's sites are numbered in the order in which the structure lists them.", "Wavevectors q are in the reciprocal axes of the conventional cell.", "The values leave out spin–orbit coupling."], "caution": "The crystal's structure or ground state is in some doubt; see the notes after the results.", "structure": {"origin_choice": 2, "cell": {"a": 4.385, "b": 12.608, "c": 5.341}, "sites": [["La", "2a", 0.25, 0.25, 0.2226], ["La", "4e", 0.25, 0.0258, 0.7498], ["Sb", "2b", 0.25, 0.75, 0.3077], ["N", "4e", 0.25, 0.0588, 0.1826]], "relaxed_in": "r²SCAN", "starting_structure": "a calculated one from the Alexandria database"}, "values": {"conductivity_W_per_m_K": 3.3, "conductivity_by_axis_W_per_m_K": {"a": 3.7, "b": 3.1, "c": 3.0}, "isotopically_pure_conductivity_W_per_m_K": 3.3, "conductivity_in_100_nm_grains_W_per_m_K": 2.7, "conductivity_by_axis_within_one_100_nm_grain_W_per_m_K": {"a": 3.1, "b": 2.3, "c": 2.6}, "frequency_below_which_heat_is_carried_in_100_nm_grains_cm-1": {"50%": 68, "90%": 184}, "percent_of_heat_by_the_lowest_three_branches_in_100_nm_grains": 35, "lattice_thermal_diffusivity_mm2_per_s": 2.1, "isochoric_heat_capacity_MJ_per_m3_K": 1.53, "heat_carriers": {"median_free_path_nm": 13, "median_speed_km_per_s": 1.7, "median_lifetime_ps": 8.2, "percent_of_heat_capacity_that_carries_half_the_heat": 4.9}, "frequency_below_which_heat_is_carried_cm-1": {"50%": 60, "90%": 159}, "percent_of_heat_by_frequency_cm-1": {"0 to 50": 41, "50 to 100": 40, "100 to 150": 8, "150 to 200": 3, "200 to 250": 0, "250 to 300": 1, "300 to 350": 2, "over 350": 4}, "percent_of_heat_by_branch": {"1": 14, "2": 14, "3": 15, "4": 4, "5": 9, "6": 5, "7 to 36": 40}, "modes_that_carry_the_most_heat": [{"branch": 3, "at": "q = (0, 1/5, 0)", "equivalent_wavevectors": 2, "frequency_cm-1": 24, "speed_km_per_s": 4.5, "lifetime_ps": 51, "percent_of_heat": 2.2}, {"branch": 3, "at": "q = (0, 1/5, 1/11)", "equivalent_wavevectors": 4, "frequency_cm-1": 30, "speed_km_per_s": 3.6, "lifetime_ps": 32, "percent_of_heat": 1.7}, {"branch": 3, "at": "q = (1/13, 1/5, 0)", "equivalent_wavevectors": 4, "frequency_cm-1": 32, "speed_km_per_s": 4.0, "lifetime_ps": 17, "percent_of_heat": 1.1}, {"branch": 1, "at": "q = (0, 1/5, 0)", "equivalent_wavevectors": 2, "frequency_cm-1": 10, "speed_km_per_s": 2.0, "lifetime_ps": 130, "percent_of_heat": 1.1}, {"branch": 3, "at": "q = (1/13, 1/5, 1/11)", "equivalent_wavevectors": 8, "frequency_cm-1": 39, "speed_km_per_s": 3.4, "lifetime_ps": 13, "percent_of_heat": 1.1}, {"branch": 3, "at": "q = (1/13, 0, 1/11)", "equivalent_wavevectors": 4, "frequency_cm-1": 35, "speed_km_per_s": 4.1, "lifetime_ps": 15, "percent_of_heat": 1.1}, {"branch": 3, "at": "q = (1/13, 0, 0)", "equivalent_wavevectors": 2, "frequency_cm-1": 22, "speed_km_per_s": 3.7, "lifetime_ps": 29, "percent_of_heat": 1.0}, {"branch": 2, "at": "q = (1/13, 1/5, 1/11)", "equivalent_wavevectors": 8, "frequency_cm-1": 24, "speed_km_per_s": 2.5, "lifetime_ps": 21, "percent_of_heat": 1.0}], "heat_capacity_weighted_anharmonic_linewidth_percent_of_frequency": 2.0, "cubic_forces_at_classical_thermal_displacements_percent_of_harmonic": 15, "four_phonon_percent_of_heat_carrying_phonons_scattering": 8, "tunnelling_percent_of_conductivity": 5}, "ground_state": {"method": "r²SCAN", "program": "dft", "energy_above_hull_meV_per_atom": 13, "magnetic_order": "none"}, "notes_on_the_results": {"notes": ["The conductivity would be 9% higher without four-phonon scattering, and 2% lower in the relaxation-time approximation.", "Our own correction for the longest sound waves, which phono3py's mesh samples poorly, gives 7% of the conductivity.", "The grains' walls are taken to scatter every phonon. The conductivity in grains includes 0.18 W/(m K) of tunnelling, which was calculated again with the walls' scattering added to the modes' widths. The values by axis within one grain include tunnelling.", "Tunnelling isn't calculated again for the mean values without four-phonon scattering and with one isotope of each element, but is held at 0.17 W/(m K).", "By the fitted force constants, the lowest optical mode at Γ is 47 cm⁻¹, moving the atoms mostly along a, with 95% of its kinetic energy on La (95% on La2); and the lowest mode of the waves that double the cell, at q = (0, 1/2, 0), is 26 cm⁻¹, moving the atoms mostly along c, with 68% of its kinetic energy on La (44% on La2 and 24% on La1) and 27% on Sb. Under 40 cm⁻¹ the fit can be off by tens of cm⁻¹, and can hide a weak instability. A mode can be low because its atoms are heavy, so these shares needn't show which atom is held most loosely.", "A separate calculation of its harmonic spectrum, by frozen waves, found no imaginary mode at its own wavevectors.", "The remaining notes are on the crystal's structure and ground state.", "In r²SCAN, a gap as narrow as this crystal's is often half the real one, or less."]}, "run_times": {"this_property": ["Drawing of randomly displaced supercells: 1 s on 4 vCPUs (AMD EPYC).", "r²SCAN single point, 122 runs: from 20 s (36 atoms, 24 k-points) to 1.8 min (60 atoms, 36 k-points) on 16 vCPUs (AMD EPYC), summing to 83 min.", "phono3py and FourPhonon, phonon Boltzmann transport with three-phonon scattering and randomly sampled four-phonon processes, after a fit of force constants to given forces (12 atoms, 715 three-phonon q-points): 3.4 min on 16 vCPUs (AMD EPYC).", "Together these used 23 vCPU-hours."]}}